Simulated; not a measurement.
{"material": "AlN with La on 8.33% of the cation sites, as a (0001) film at +3% biaxial strain", "wanted": "its permittivity, stiffness and piezoelectric constants", "series": ["AlN with 4 X on cation sites, in a cell of 48 formula units, as a film at +3% strain: the element X changes", "AlN with 4 La on cation sites, in a cell of 48 formula units, as a film: the strain changes", "Wurtzites with 4 La on cation sites, in a cell of 48 formula units, as a film at +3% strain: the host changes", "AlN with n La on cation sites, in a cell of 48 formula units, as a film at +3% strain: the number n changes"], "method": "Plane-wave PAW DFT in our DFT code, at 0 K, in a neutral periodic cell of 48 formula units, Al44La4N48, with a smooth cutoff centred at 570 eV (510 in HSE06). Structures were searched with the learned potential PET-MAD, and relaxed on the forces of r²SCAN+rVV10. The cations are in one fixed quasi-random arrangement. The film is a bulk cell with no surfaces, whose plane is held at this strain from the same composition's stress-free wurtzite phase (positive is tensile). Its height is free. Values in r²SCAN, PBEsol and LDA are each relaxed again in that functional, on its own lattice. Gaps are between the last filled and the first empty level on four k-points that include Γ, after a search for lower electronic states, and HSE06's are on the r²SCAN+rVV10 structures. Optical permittivities and Born charges are by perturbation theory, on k-points that our DFT code refines. The ions' harmonic response, the stiffness and the Berry phases are by finite differences on the k-point (¼, ¼, ¼).", "definitions": "Permittivities are relative and at fixed strain, stiffnesses are at fixed field, and piezoelectric constants are the proper ones. All are those of one domain, with no part from moving walls, hopping defects or a change of phase. Axis 3 is c, from a cation to the anion that it bonds along c, and the tensors are averaged about it. d33f = e33/C33 and e31f = e31 − e33·C13/C33 are a clamped film's, kt² = e33²/(e33² + ε₀·ε33·C33), and the sound speed is the longitudinal one at open circuit. Stiffnesses are the slopes of the stress in the strained state, and C13 is that of σ3. The effective polar frequency is that at which one vibration with all the Born charges' strength would give the ions' part of the permittivity. The shifts are means along axis 3, for a field or a strain along it, and linearity is tested only there. Coordinations are Hoppe's effective ones.", "known_errors": ["Mean errors of r²SCAN+rVV10 against measurements at room temperature, with marks that were set beforehand: undoped wurtzites' stiffness, 5% on 15 values (mark 10%); undoped wurtzites' piezoelectric constants, 17% on 6 values (mark 20%); undoped wurtzites' static permittivity, 8% on 5 values (mark 15%); AlScN's stiffness, 5% on 14 values (mark 10%) and 8% on 6 changes with doping (mark 50%); AlScN's piezoelectric constants e, 10% on 11 values (mark 20%) and 22% on 2 changes with doping (mark 50%); AlScN's piezoelectric constants d, 13% on 7 values (mark 30%); d33 in wurtzite alloys other than AlScN, 57% on 4 values (mark 30%), which misses; their gain in d33, 37% on 6 changes with doping (mark 50%); AlN alloys' coupling, 36% on 7 values (mark 30%) and 65% on 2 changes with doping (mark 50%), which misses; AlN alloys' sound speed, 6% on 5 values (mark 7%) and 20% on 3 changes with doping (mark 50%); AlN alloys' static permittivity, 19% on 8 values (mark 20%); wurtzites' optical permittivity, 12% on 11 values (mark 10%) and 37% on 5 changes with doping (mark 50%), which misses.", "For AlN and its alloys alone, the sizes were off by these amounts: static permittivity −35 to +15% (9 values); constants e −13 to +24% (14 values); constants d −22 to +28% (9 values); coupling −4 to +94% (7 values); stiffness −16 to +14% (19 values); optical permittivity −6 to −3% (3 values).", "Most alloys' measured values are films' or resonators', and laboratories differ by up to about half, so that error may not all be the method's. Strained films, GaN's piezoelectric constants and hosts other than AlN, GaN and ZnO weren't checked against measurements.", "Against denser k-meshes, in three alloys, the semilocal permittivities, stiffnesses and e33 moved by 0.2% at most, and the shears' e by under 2%.", "In 8 polar cells VASP, along our DFT code's patterns of shifts, differed on average by 12.6% in the ions' part of ε33, 1.2% in e33 and 0.3% in C33.", "In 12 nitride alloys, the standard deviation between two or three quasi-random arrangements was 0 to 8% in e33, 1 to 12% in d33f and 0 to 5% in ε33."], "phases": {"wurtzite": {"static_permittivity_33": {"r²SCAN+rVV10": 12.12, "r²SCAN": 12.1, "PBEsol": 13.09, "LDA": 12.8}, "static_permittivity_11": {"r²SCAN+rVV10": 10.11, "r²SCAN": 10.17, "PBEsol": 10.67, "LDA": 10.44}, "optical_permittivity_33": {"r²SCAN+rVV10": 4.84, "r²SCAN": 4.81, "PBEsol": 5.31, "LDA": 5.21}, "optical_permittivity_11": {"r²SCAN+rVV10": 4.74, "r²SCAN": 4.72, "PBEsol": 5.18, "LDA": 5.08}, "e33_C_per_m2": {"r²SCAN+rVV10": 2.17, "r²SCAN": 2.11, "PBEsol": 2.34, "LDA": 2.41}, "e31_C_per_m2": {"r²SCAN+rVV10": -0.43, "r²SCAN": -0.4, "PBEsol": -0.5, "LDA": -0.53}, "e15_C_per_m2": {"r²SCAN+rVV10": -0.23, "r²SCAN": -0.2, "PBEsol": -0.25, "LDA": -0.28}, "d33f_pm_per_V": {"r²SCAN+rVV10": 8.13, "r²SCAN": 7.84, "PBEsol": 9.72, "LDA": 9.64}, "e31f_C_per_m2": {"r²SCAN+rVV10": -1.27, "r²SCAN": -1.19, "PBEsol": -1.51, "LDA": -1.58}, "thickness_coupling_kt2_percent": {"r²SCAN+rVV10": 14.1, "r²SCAN": 13.4, "PBEsol": 16.4, "LDA": 17.0}, "C33_GPa": {"r²SCAN+rVV10": 267, "r²SCAN": 269, "PBEsol": 240, "LDA": 250}, "C11_GPa": {"r²SCAN+rVV10": 293, "r²SCAN": 291, "PBEsol": 274, "LDA": 288}, "C12_GPa": {"r²SCAN+rVV10": 99, "r²SCAN": 96, "PBEsol": 98, "LDA": 104}, "C13_GPa": {"r²SCAN+rVV10": 103, "r²SCAN": 101, "PBEsol": 104, "LDA": 109}, "C44_GPa": {"r²SCAN+rVV10": 108, "r²SCAN": 108, "PBEsol": 100, "LDA": 103}, "sound_speed_along_c_km_per_s": {"r²SCAN+rVV10": 9.28, "r²SCAN": 9.28, "PBEsol": 8.92, "LDA": 9.03}, "gap_eV": {"r²SCAN+rVV10": 3.3, "r²SCAN": 3.32, "PBEsol": 2.69, "LDA": 2.86, "HSE06": 4.1}, "lattice_constants_A": {"r²SCAN+rVV10": [3.275, 4.971], "r²SCAN": [3.279, 4.98], "PBEsol": [3.282, 4.964], "LDA": [3.256, 4.925]}, "what_explains_them_in_r²SCAN+rVV10": {"c_over_a": 1.518, "mean_u": 0.3919, "least_and_most_buckling_of_a_column_A": [0.29, 0.62], "volume_per_cation_site_A3": 23.09, "density_g_per_cm3": 3.619, "by_element": {"Al": {"coordination": 3.9, "bond_A": 1.929, "bader_charge_e": 2.49, "born_charge_11_33_e": [2.58, 2.75], "shift_against_N_pm_per_MV_per_cm": 0.31, "shift_against_N_pm_per_percent_of_strain": 1.22}, "La": {"coordination": 4.3, "bond_A": 2.355, "bader_charge_e": 1.83, "born_charge_11_33_e": [3.78, 3.86], "shift_against_N_pm_per_MV_per_cm": 0.37, "shift_against_N_pm_per_percent_of_strain": 1.65}, "N": {"coordination": 3.7, "bond_A": 1.935, "bader_charge_e": -2.43, "born_charge_11_33_e": [-2.68, -2.84]}}, "mean_stress_in_the_plane_GPa": 10.7, "effective_polar_frequency_11_33_per_cm": [547, 498], "ions'_part_of_the_permittivity_33": {"linear": 7.28, "between fields of ±1 MV/cm": 7.27}, "with_the_ions_clamped": {"e33_C_per_m2": -0.37, "C33_GPa": 386}, "ions'_part_of_e33_C_per_m2": {"linear": 2.54, "between strains of ±0.5%": 2.55}}}}, "changes": {"from": "AlN with La on 8.33% of the cation sites, as a (0001) film at 0% biaxial strain", "the wurtzite phase's static permittivity along c": {"r²SCAN+rVV10": 0.79, "r²SCAN": 0.75, "PBEsol": 0.98, "LDA": 0.95, "methods_agree_on_the_sign": "yes"}, "the wurtzite phase's e33, in C/m²": {"r²SCAN+rVV10": 0.67, "r²SCAN": 0.66, "PBEsol": 0.73, "LDA": 0.73, "methods_agree_on_the_sign": "yes"}, "the wurtzite phase's d33 with its plane clamped, in pm/V": {"r²SCAN+rVV10": 3.67, "r²SCAN": 3.52, "PBEsol": 4.53, "LDA": 4.49, "methods_agree_on_the_sign": "yes"}, "the wurtzite phase's thickness coupling kt², in %": {"r²SCAN+rVV10": 7.8, "r²SCAN": 7.5, "PBEsol": 9.2, "LDA": 9.4, "methods_agree_on_the_sign": "yes"}, "the wurtzite phase's C33, in GPa": {"r²SCAN+rVV10": -70, "r²SCAN": -67, "PBEsol": -70, "LDA": -75, "methods_agree_on_the_sign": "yes"}}, "r²SCAN+rVV10_structure_of_the_wurtzite_phase": {"cell_A": [[9.825, 0.0, 0.0], [0.0, 11.344, 0.0], [0.0, 0.0, 9.942]], "fractional_positions": {"Al": "0.9976 0.0038 0.0006; 0.1632 0.2512 0.9987; 0.0015 0.1667 0.2507; 0.1516 0.4139 0.2435; 0.9920 0.9985 0.5008; 0.1576 0.2538 0.4989; 0.9995 0.1669 0.7489; 0.1573 0.4207 0.7591; 0.9966 0.5015 0.0009; 0.1621 0.7500 0.0025; 0.0038 0.6691 0.2505; 0.1545 0.9164 0.2425; 0.9910 0.4970 0.5016; 0.1560 0.7568 0.5006; 0.0016 0.6653 0.7508; 0.1595 0.9160 0.7621; 0.3313 0.0009 0.9997; 0.5018 0.2441 0.0105; 0.3282 0.1762 0.2440; 0.5150 0.4025 0.2418; 0.5105 0.2414 0.4887; 0.3304 0.1579 0.7581; 0.3285 0.5040 0.0128; 0.4926 0.7548 0.9911; 0.3253 0.6879 0.2470; 0.5031 0.9217 0.2397; 0.5075 0.7561 0.5127; 0.3216 0.6744 0.7574; 0.5016 0.9176 0.7613; 0.6708 0.0009 0.9990; 0.8349 0.2486 0.9995; 0.6740 0.1605 0.2494; 0.8382 0.4077 0.2518; 0.6783 0.9935 0.4983; 0.8342 0.2470 0.4994; 0.6682 0.1544 0.7463; 0.8409 0.4147 0.7525; 0.6727 0.4935 0.0032; 0.8429 0.7556 0.9943; 0.8425 0.9217 0.2492; 0.6843 0.4962 0.5079; 0.8377 0.7508 0.5117; 0.6746 0.6695 0.7490; 0.8370 0.9175 0.7517", "La": "0.3348 0.9999 0.4903; 0.4958 0.4062 0.7482; 0.3309 0.5022 0.4753; 0.6646 0.6726 0.2456", "N": "0.9992 0.0078 0.1907; 0.1614 0.2515 0.1883; 0.9988 0.1622 0.4456; 0.1296 0.4051 0.4313; 0.0004 0.0019 0.6955; 0.1681 0.2514 0.6965; 0.9998 0.1675 0.9410; 0.1632 0.4175 0.9528; 0.9936 0.5034 0.1916; 0.1605 0.7517 0.1917; 0.9972 0.6622 0.4466; 0.1324 0.9082 0.4314; 0.9985 0.4991 0.6957; 0.1602 0.7565 0.6956; 0.0017 0.6649 0.9417; 0.1610 0.9165 0.9544; 0.3289 0.0059 0.2023; 0.5048 0.2383 0.1981; 0.3295 0.2038 0.4304; 0.5391 0.4018 0.4426; 0.3273 0.9928 0.7291; 0.4974 0.2073 0.6771; 0.3331 0.1704 0.9503; 0.4959 0.4148 0.9821; 0.3298 0.5052 0.2102; 0.4706 0.7696 0.1753; 0.3339 0.7098 0.4386; 0.5366 0.9029 0.4287; 0.3023 0.5169 0.7113; 0.4970 0.7521 0.7068; 0.3276 0.6692 0.9485; 0.5033 0.9221 0.9497; 0.6734 0.9988 0.1894; 0.8378 0.2448 0.1934; 0.6752 0.1567 0.4409; 0.8364 0.4117 0.4445; 0.6703 0.9913 0.6939; 0.8312 0.2478 0.6933; 0.6668 0.1673 0.9416; 0.8364 0.4128 0.9436; 0.6770 0.4732 0.1888; 0.8642 0.7672 0.1828; 0.6697 0.6641 0.4826; 0.8363 0.9123 0.4443; 0.6939 0.5083 0.6983; 0.8406 0.7541 0.7030; 0.6683 0.6669 0.9524; 0.8352 0.9208 0.9418"}}, "run_times": ["one phase's search with PET-MAD, and its r²SCAN+rVV10 relaxations in our DFT code (96 atoms): 164 s on 4 vCPUs (AMD EPYC).", "one phase's search with PET-MAD, and its r²SCAN+rVV10 relaxations in our DFT code (96 atoms): 126 s on 8 vCPUs (AMD EPYC).", "one phase's r²SCAN+rVV10 relaxations in our DFT code as a clamped film, with starts and steps from PET-MAD (96 atoms): 157 s on 8 vCPUs (Intel Xeon).", "r²SCAN+rVV10 relaxations and responses to fields and strains, for 1 phase, in our DFT code (96 atoms): 1,110 s on 16 vCPUs (AMD EPYC 9755).", "the phases relaxed again in r²SCAN, in our DFT code, with steps from PET-MAD (96 atoms): 156 s on 8 vCPUs (Intel Xeon).", "r²SCAN relaxations and responses to fields and strains, for 1 phase, in our DFT code (96 atoms): 929 s on 16 vCPUs (Intel Xeon).", "the phases relaxed again in PBEsol, in our DFT code, with steps from PET-MAD (96 atoms): 355 s on 8 vCPUs (Intel Xeon).", "PBEsol relaxations and responses to fields and strains, for 1 phase, in our DFT code (96 atoms): 893 s on 16 vCPUs (Intel Xeon).", "the phases relaxed again in LDA, in our DFT code, with steps from PET-MAD (96 atoms): 327 s on 8 vCPUs (Intel Xeon).", "LDA relaxations and responses to fields and strains, for 1 phase, in our DFT code (96 atoms): 296 s on 16 vCPUs (AMD EPYC).", "HSE06 single points in our DFT code, with a search for lower electronic states (96 atoms): 398 s on 16 vCPUs (Intel Xeon)."]}